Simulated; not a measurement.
{"formula": "CsRb2CuO2", "space_group": "I4/mmm", "property": "effective masses", "method": {"name": "r²SCAN+rVV10 without spin–orbit coupling or phonons, as the bare bands' conductivity masses, averaged over each edge's carriers at 300 K", "program": "The DFT code and BoltzTraP2 26.3.1"}, "notes": ["A carrier's mass is the harmonic mean over directions.", "The distance to the next band is the least at one k-point, among the states within 0.1 eV of the edge.", "The remaining notes are on the crystal's structure and ground state.", "r²SCAN binds monovalent Cu in oxides too weakly against divalent Cu and the metal, by about 0.1 eV for each Cu atom in our test against measurement. So it makes Cu₂O unstable against CuO and Cu, though the real one is stable.", "r²SCAN+rVV10 puts Cu's and Ag's filled d levels too high, so such a compound's gap is typically 0.8 to 1.5 eV too narrow, and can close."], "caution": "Some of these results are doubtful; see the notes after them.", "values": {"electron_mass_mₑ": 0.5, "electron_masses_by_direction_mₑ": {"in the ab plane": 0.61, "along c": 0.36}, "electron_density_of_states_mass_mₑ": 0.5, "effective_density_of_conduction_states_at_300_K_per_cm3": 8.9e+18, "conduction_bottom_at": "Γ", "distance_to_the_next_conduction_band_eV": 1.25, "hole_mass_mₑ": 5.2, "hole_masses_by_direction_mₑ": {"in the ab plane": 8.1, "along c": 3.0}, "hole_density_of_states_mass_mₑ": 8.2, "effective_density_of_valence_states_at_300_K_per_cm3": 5.9e+20, "valence_top_at": "Γ", "distance_to_the_next_valence_band_eV": 0.0}, "structure": {"cell": {"a": 5.003, "c": 11.862}, "sites": [["Cs", "2a", 0, 0, 0], ["Rb", "4d", 0, 0.5, 0.25], ["Cu", "2b", 0, 0, 0.5], ["O", "4e", 0, 0, 0.3501]], "relaxed_in": "r²SCAN+rVV10", "starting_structure": "a calculated one, made by putting other elements into a structure from the Materials Project or the Crystallography Open Database and relaxing it with the learned potential PET-OMat"}, "ground_state": {"method": "r²SCAN+rVV10", "program": "dft", "energy_above_hull_meV_per_atom": 35, "magnetic_order": "none"}, "notes_on_the_results": {"notes": ["Two bands meet at the valence top, to within 5 meV.", "The gap of these bands, 1.66 eV, is well under HSE06's with spin–orbit coupling, 2.82, so their edges may be other states than the real ones, or have other shapes.", "The remaining notes are on the crystal's structure and ground state.", "The crystal's relaxation began in space group I4mm with 6 atoms in the primitive cell, and ended within 0.03 Å of the higher symmetry of space group I4/mmm."], "on_the_method": {"known_error": "We have no test on bands as narrow as its holes', whose masses depend strongly on the functional, and whose real carriers often hop as small polarons."}}, "run_times": {"this_property": ["r²SCAN+rVV10 single point with band energies, 4 runs (6 atoms, 75 k-points): from 6 s (bands at 8 k-points) to 12 s (bands at 103 k-points) on 4 vCPUs (AMD EPYC), summing to 37 s.", "r²SCAN+rVV10 single point with band energies, 2 runs (6 atoms, 75 k-points, bands at 320 k-points): 9 to 11 s each on 16 vCPUs.", "BoltzTraP2, band interpolation and Boltzmann transport (6 atoms, 3 bands, 295 irreducible k-points): 10 s on 4 vCPUs (AMD EPYC).", "Together these used 8.5 vCPU-minutes."]}}